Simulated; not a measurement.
{"series": "The resistance of grain boundaries in Ta (bcc): symmetric tilt about [11-2]", "what_changes": "the tilt angle, which is 0° on (1-10). A member keeps its usual name, which may be another description of the same boundary.", "about": "These values are gathered from the members' own records, and the series may have further members that aren't given here. A pair of members is compared in the methods that have both. The methods disagree on it if two put it in opposite orders, each by more than any stated margin, and it's otherwise too close to tell if one is within that margin. Signs are counted likewise. A percentage is null where the mean size is within the margin. Agreement between methods doesn't show that they're right.", "quantities": [{"quantity": "the specific resistance at 300 K, in fΩ m²", "methods_and_checks": [{"for": ["Σ53 (6-41)[11-2] symmetric tilt boundary, at 27.5°", "Σ87 (11 -7 2)[11-2] symmetric tilt boundary, at 30.4°", "Σ55 (9-52)[11-2] symmetric tilt boundary, at 38.6°", "Σ21 (4-21)[11-2] symmetric tilt boundary, at 44.4°", "Σ31 (7-32)[11-2] symmetric tilt boundary, at 52.2°", "Σ11 (113)[1-10] symmetric tilt boundary, at 63.0°", "Σ73 (11 -3 4)[11-2] symmetric tilt boundary, at 70.0°", "Σ49 (9-14)[11-2] symmetric tilt boundary, at 88.8°", "Σ5 (210)[001] symmetric tilt boundary, at 101.5°", "Σ79 (11 1 6)[11-2] symmetric tilt boundary, at 111.5°", "Σ33 (714)[11-2] symmetric tilt boundary, at 117.0°", "Σ35 (513)[11-2] symmetric tilt boundary, at 122.9°", "Σ7 (321)[-111] symmetric tilt boundary, at 135.6°", "Σ29 (423)[11-2] symmetric tilt boundary, at 149.6°", "Σ25 (534)[11-2] symmetric tilt boundary, at 156.9°", "Σ55 (756)[11-2] symmetric tilt boundary, at 164.5°", "Σ3 (111)[1-10] symmetric tilt boundary, at 180.0°"], "about": "Landauer transmission from plane-wave DFT, in r²SCAN, PBEsol, LAK (the meta-GGA of Lebeda, Aschebrock and Kümmel) and PBEsol+SOC (with spin–orbit coupling), across one flat, ordered boundary that r²SCAN relaxed from potentials' proposals. The resistance leaves out the perfect crystals' ballistic one. This method missed its lab check. As a share of what measured polycrystals show for each boundary crossed, which is itself uncertain by up to twofold, the median resistance of clean coincidence boundaries was about 90% in Al, 20% in Cu and 20% in Ni. Against less certain measurements it was about 50% in Au and 80% in Mo. Aluminium's coherent twin resisted 9 times as much as in its one measurement, in each of two programs. Earlier studies by this method missed too, as real boundaries in bulk metals resisted more than the calculated ones."}, {"for": ["Σ97 (978)[11-2] symmetric tilt boundary, at 168.3°"], "about": "Landauer transmission from plane-wave DFT, in r²SCAN, PBEsol and LAK (the meta-GGA of Lebeda, Aschebrock and Kümmel), across one flat, ordered boundary that r²SCAN relaxed from potentials' proposals. The resistance leaves out the perfect crystals' ballistic one. This method missed its lab check. As a share of what measured polycrystals show for each boundary crossed, which is itself uncertain by up to twofold, the median resistance of clean coincidence boundaries was about 90% in Al, 20% in Cu and 20% in Ni. Against less certain measurements it was about 50% in Au and 80% in Mo. Aluminium's coherent twin resisted 9 times as much as in its one measurement, in each of two programs. Earlier studies by this method missed too, as real boundaries in bulk metals resisted more than the calculated ones."}], "members": [{"member": "Σ53 (6-41)[11-2] symmetric tilt boundary, at 27.5°", "note": "The bicrystal in which it was searched was distorted even in its grains' middles, so thicker grains may have another form.", "r²SCAN": 1.11, "PBEsol": 1.04, "LAK": 1.21, "PBEsol+SOC": 1.05}, {"member": "Σ87 (11 -7 2)[11-2] symmetric tilt boundary, at 30.4°", "note": "The bicrystal in which it was searched was distorted even in its grains' middles, so thicker grains may have another form.", "r²SCAN": 0.76, "PBEsol": 0.716, "LAK": 0.821, "PBEsol+SOC": 0.729}, {"member": "Σ55 (9-52)[11-2] symmetric tilt boundary, at 38.6°", "note": "The bicrystal in which it was searched was distorted even in its grains' middles, so thicker grains may have another form.", "r²SCAN": 1.15, "PBEsol": 1.08, "LAK": 1.26, "PBEsol+SOC": 1.09}, {"member": "Σ21 (4-21)[11-2] symmetric tilt boundary, at 44.4°", "r²SCAN": 0.707, "PBEsol": 0.66, "LAK": 0.775, "PBEsol+SOC": 0.674}, {"member": "Σ31 (7-32)[11-2] symmetric tilt boundary, at 52.2°", "r²SCAN": 0.643, "PBEsol": 0.597, "LAK": 0.715, "PBEsol+SOC": 0.615}, {"member": "Σ11 (113)[1-10] symmetric tilt boundary, at 63.0°", "r²SCAN": 0.754, "PBEsol": 0.697, "LAK": 0.843, "PBEsol+SOC": 0.712}, {"member": "Σ73 (11 -3 4)[11-2] symmetric tilt boundary, at 70.0°", "note": "Its disturbed atoms lie in separate layers, or spread over more than 9 Å, so it may include a fault beside the named boundary, and its values are those of the whole. A lower candidate was set aside, since its grains had distorted to their middles or its relaxation hadn't ended. The bicrystal in which it was searched was distorted even in its grains' middles, so thicker grains may have another form.", "r²SCAN": 0.955, "PBEsol": 0.887, "LAK": 1.06, "PBEsol+SOC": 0.9}, {"member": "Σ49 (9-14)[11-2] symmetric tilt boundary, at 88.8°", "note": "Its disturbed atoms lie in separate layers, or spread over more than 9 Å, so it may include a fault beside the named boundary, and its values are those of the whole. The bicrystal in which it was searched was distorted even in its grains' middles, so thicker grains may have another form.", "r²SCAN": 1.56, "PBEsol": 1.43, "LAK": 1.77, "PBEsol+SOC": 1.44}, {"member": "Σ5 (210)[001] symmetric tilt boundary, at 101.5°", "note": "Its disturbed atoms lie in separate layers, or spread over more than 9 Å, so it may include a fault beside the named boundary, and its values are those of the whole. The bicrystal in which it was searched was distorted even in its grains' middles, so thicker grains may have another form.", "r²SCAN": 1.23, "PBEsol": 1.15, "LAK": 1.37, "PBEsol+SOC": 1.16}, {"member": "Σ79 (11 1 6)[11-2] symmetric tilt boundary, at 111.5°", "r²SCAN": 0.821, "PBEsol": 0.767, "LAK": 0.892, "PBEsol+SOC": 0.779}, {"member": "Σ33 (714)[11-2] symmetric tilt boundary, at 117.0°", "r²SCAN": 1.07, "PBEsol": 0.999, "LAK": 1.16, "PBEsol+SOC": 1.01}, {"member": "Σ35 (513)[11-2] symmetric tilt boundary, at 122.9°", "note": "The bicrystal in which it was searched was distorted even in its grains' middles, so thicker grains may have another form.", "r²SCAN": 1.01, "PBEsol": 0.944, "LAK": 1.09, "PBEsol+SOC": 0.955}, {"member": "Σ7 (321)[-111] symmetric tilt boundary, at 135.6°", "r²SCAN": 0.696, "PBEsol": 0.651, "LAK": 0.752, "PBEsol+SOC": 0.664}, {"member": "Σ29 (423)[11-2] symmetric tilt boundary, at 149.6°", "r²SCAN": 0.687, "PBEsol": 0.644, "LAK": 0.753, "PBEsol+SOC": 0.654}, {"member": "Σ25 (534)[11-2] symmetric tilt boundary, at 156.9°", "note": "In the transmission's longer slab r²SCAN leaves a force of 0.10 eV/Å on a relaxed atom.", "r²SCAN": 0.597, "PBEsol": 0.562, "LAK": 0.654, "PBEsol+SOC": 0.575}, {"member": "Σ55 (756)[11-2] symmetric tilt boundary, at 164.5°", "r²SCAN": 0.596, "PBEsol": 0.557, "LAK": 0.661, "PBEsol+SOC": 0.571}, {"member": "Σ97 (978)[11-2] symmetric tilt boundary, at 168.3°", "note": "The bicrystal in which it was searched was distorted even in its grains' middles, so thicker grains may have another form. In the transmission's longer slab r²SCAN leaves a force of 0.12 eV/Å on a relaxed atom.", "r²SCAN": 0.894, "PBEsol": 0.841, "LAK": 0.97}, {"member": "Σ3 (111)[1-10] symmetric tilt boundary, at 180.0°", "note": "Few or none of the search's random starts led straight to this form, so a lower one may well exist. The bicrystal in which it was searched was distorted even in its grains' middles, so thicker grains may have another form. In the transmission's longer slab r²SCAN leaves a force of 0.12 eV/Å on a relaxed atom.", "r²SCAN": 0.991, "PBEsol": 0.929, "LAK": 1.09, "PBEsol+SOC": 0.935}], "agreement": {"margin": 0.02, "all methods": {"on_each_member's_sign": {"agree": 18, "disagree": 0}, "on_each_pair's_order": {"agree": 147, "disagree": 0, "too_close_to_tell": 6}}, "PBEsol against r²SCAN": {"on_each_member's_sign": {"agree": 18, "disagree": 0}, "on_each_pair's_order": {"agree": 147, "disagree": 0, "too_close_to_tell": 6}, "mean_difference": -0.06, "mean_absolute_difference_as_percent_of_the_mean_size": 6.7, "mean_absolute_difference_in_changes_between_members_as_percent_of_their_mean_size": 7.6}, "LAK against r²SCAN": {"on_each_member's_sign": {"agree": 18, "disagree": 0}, "on_each_pair's_order": {"agree": 147, "disagree": 0, "too_close_to_tell": 6}, "mean_difference": 0.0897, "mean_absolute_difference_as_percent_of_the_mean_size": 10.0, "mean_absolute_difference_in_changes_between_members_as_percent_of_their_mean_size": 12.6}, "PBEsol+SOC against r²SCAN": {"on_each_member's_sign": {"agree": 17, "disagree": 0}, "on_each_pair's_order": {"agree": 130, "disagree": 0, "too_close_to_tell": 6}, "mean_difference": -0.0485, "mean_absolute_difference_as_percent_of_the_mean_size": 5.4, "mean_absolute_difference_in_changes_between_members_as_percent_of_their_mean_size": 8.2}}}]}